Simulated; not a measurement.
{"step": "cyclo[C(CHCHO)CHCHCHCH]* + O* → cyclo[C(CHCO)CHCHCHCH]* + OH*", "face": "Rh(100)", "about": "Part of a network of reactions for the thermal atomic layer deposition of Rh on itself. The slab was cut from the crystal at rev-vdW-DF2's lattice (a = 3.811 Å), and is 7.6 Å thick, with its lowest 60% of atoms held. In rev-vdW-DF2 its surface energy is 14% above that of the lowest face that was tried, (111). In rev-vdW-DF2's tests of this slab with Cl, CO and an adatom, a finer k-mesh than the energies' moved an energy of adsorption by up to 0.01 eV (0.6%), a wider cell (where the site was the same) by 0.007 eV (0.4%), and more held layers by 0.02 eV (1.1%), where the percentages are of those energies' mean size.", "method": "Plane-wave PAW DFT in our DFT code. rev-vdW-DF2 made the structures and vibrations, from starts that learned potentials proposed, and r²SCAN+rVV10, optB88-vdW and RPBE are single points on those structures. optB88-vdW is close kin to rev-vdW-DF2, so their agreement shows little, and RPBE has no dispersion, so it binds large fragments too weakly. A star marks what is adsorbed. Each fragment is alone in its cell on a clean face, where a film that grows is crowded and rough. Energies are electronic, with no zero-point energy unless they say so. The slab is Rh80, with its lowest 48 atoms held, in a cell of 1.16 nm² by 22.5 Å, with a dipole correction. Its k-mesh is 2×2 shifted for structures and 3×3 for energies, which are extrapolated from a Gaussian smearing of 0.2 eV. Each energy had a search for lower electronic states. rev-vdW-DF2's also tested for a magnet, and the other methods have spin only where it found one. Wavenumbers are with the slab held still, so by the reduced mass the stretch of a bond to one of its atoms is too low, by up to about half where that atom is much the lighter. Reactants and products are each at their lowest found, and apart, from runs that aren't among those timed here. Atoms count as bonded within 1.22 times the sum of their covalent radii plus 0.1 Å, and hollows of different stacking aren't told apart.", "search": "The learned potential PET-MAD began 18 scans and 40 guesses with the bonds half made, and refined the lowest, which it also tried at 24 other places. Another learned potential climbed from 32 copies of the lowest tops. DFT tried 1 of the lowest paths, and a lower one may exist. Moves between sites and conformers are taken to be faster than the step. One calculator jumped between all these structures, which is the likely cause of any warning on its trajectory's energy.", "known_errors": ["Against 15 barriers of small molecules on Ru, Rh, Ir and NiAl, derived from measurements (three are those of functionals that match molecular beams, one of them RPBE), the mean absolute error was 0.41 eV (46% of the mean size) in rev-vdW-DF2, 0.50 (55%) in r²SCAN+rVV10, 0.35 (39%) in optB88-vdW and 0.16 (18%) in RPBE. On average rev-vdW-DF2 put the 7 from the gas 0.56 eV (77%) too low, the 5 splittings on the surface 0.29 eV (31%) too low and the 3 recombinations 0.28 eV (22%) too high. In rev-vdW-DF2, 29 differences between them of over 0.2 eV (0.87 on average) were 58% off, and 86% had the right sign. So rev-vdW-DF2 missed our pass mark (0.2 eV and 25%, with differences under 50% off and 85% right in sign). RPBE met it. Trends between faces are barely tested. No measured case had a halogen, a precursor or a large ligand, or was on Mo or a silicide.", "A random 162 steps were searched again on PET-MAD alone, about three times as hard and from another seed. In rev-vdW-DF2 its top was over 0.1 eV lower (about 14% of a typical barrier) in 24, and that much higher in 11. Only 10 of the lower ones were converged saddles that lead to the products, and those were at most 0.5 eV lower.", "As a test of the program alone, VASP made r²SCAN+rVV10 single points on the same structures for 1099 steps of smaller fragments without spin. Its barriers differed from our DFT code's by a mean 0.004 eV (0.6% of their mean size), and by at most 0.03."], "outcome": "The top is a saddle that was converged on DFT's forces, with a negative curvature along its mode. DFT relaxations from its two sides gave the structures before and after it. Those could stop at 0.05 eV/Å, so either may be a shelf and no true minimum.", "top_above_the_reactants_eV": {"rev-vdW-DF2": 1.07, "r²SCAN+rVV10": 1.19, "optB88-vdW": 1.11, "RPBE": 1.12, "range": "0.12 eV, 11% of their mean size (0.12 eV without RPBE)"}, "reaction_energy_eV": {"rev-vdW-DF2": -0.06, "r²SCAN+rVV10": -0.08, "optB88-vdW": -0.02, "RPBE": -0.09, "range": "0.07 eV, of values near zero (0.06 eV without RPBE)", "signs": "too near zero to tell"}, "rates": {"about": "By transition-state theory, at kT/h over the highest in free energy of the top and the two sides, with no tunnelling, diffusion or count of equivalent paths. Where two fragments meet, a constant is per site, and is to be multiplied by both coverages. The adsorbate's atoms vibrate harmonically on a rigid slab, with imaginary modes and those under 50 cm⁻¹ raised to that, which understates the entropy of what is loosely bound.", "°C": [200, 300, 400], "forward": {"rev-vdW-DF2_zero_point_change_to_the_top_eV": -0.13, "rev-vdW-DF2_prefactor_over_the_top_at_300_°C_per_s": "1.7e+12", "log10_rate_constant_per_s": {"rev-vdW-DF2": [2.2, 4.0, 5.2], "r²SCAN+rVV10": [0.9, 2.9, 4.3], "optB88-vdW": [1.7, 3.6, 4.9], "RPBE": [1.6, 3.5, 4.8], "range": [1.3, 1.1, 0.9], "range_without_RPBE": [1.3, 1.1, 0.9]}}, "backward": {"rev-vdW-DF2_zero_point_change_to_the_top_eV": -0.1, "rev-vdW-DF2_prefactor_over_the_top_at_300_°C_per_s": "2.7e+12", "log10_rate_constant_per_s": {"rev-vdW-DF2": [1.5, 3.4, 4.7], "r²SCAN+rVV10": [0.0, 2.1, 3.7], "optB88-vdW": [1.4, 3.3, 4.7], "RPBE": [0.6, 2.6, 4.1], "range": [1.5, 1.3, 1.0], "range_without_RPBE": [1.5, 1.3, 1.0]}}}, "in_rev-vdW-DF2": {"apart": {"cyclo[C(CHCHO)CHCHCHCH]*": "O to 1 Rh; C to 1 Rh (×6); C to 2 Rh", "O*": "O to 4 Rh", "OH*": "O to 2 Rh", "cyclo[C(CHCO)CHCHCHCH]*": "O to 2 Rh; C to 2 Rh; C to 1 Rh (×6)"}, "along_the_path": {"before": {"eV_against_the_top_on_the_structures_mesh": -0.98, "parting_C2–H3_Å": 1.1, "forming_H3–O15_Å": 2.62, "bonded": "O to 1 Rh; C to 1 Rh (×6); C to 2 Rh; O to 2 Rh"}, "top": {"eV_against_the_top_on_the_structures_mesh": 0.0, "parting_C2–H3_Å": 1.4, "forming_H3–O15_Å": 1.24, "bonded": "O to 1 Rh; C to 2 Rh; C to 1 Rh (×6); O to 2 Rh"}, "after": {"eV_against_the_top_on_the_structures_mesh": -1.24, "parting_C2–H3_Å": 2.4, "forming_H3–O15_Å": 1.0, "bonded": "C to 1 Rh (×7); O to 2 Rh"}}, "at_the_top": {"bonds_to_the_slab_Å": {"O1–Rh(s)": [2.01], "C2–Rh(s)": [2.15, 2.54], "C4–Rh(s)": [2.32], "C6–Rh(s)": [2.16], "C7–Rh(s)": [2.28], "C9–Rh(s)": [2.18], "C11–Rh(s)": [2.19], "C13–Rh(s)": [2.12], "O15–Rh(s)": [1.98, 2.01]}, "own_bonds_Å": {"O1–C2": 1.3, "C2–H3": 1.4, "C2–C4": 1.45, "C4–C6": 1.47, "C6–C7": 1.45, "C7–C9": 1.45, "C9–C11": 1.47, "C6–C13": 1.49, "C11–C13": 1.48, "H3–O15": 1.24}, "bader_charge_e": -1.13, "bader_charges_e": {"O1": -0.99, "C2": 0.44, "C4": -0.08, "C6": -0.07, "C7": -0.1, "C9": -0.09, "C11": -0.1, "C13": -0.09, "O15": -0.85}, "work_function_eV": {"clean": 5.37, "with_it": 4.81}, "d_band_centre_of_the_bonded_atoms_when_clean_eV": -1.69, "largest_move_of_a_slab_atom_Å": 0.14, "wavenumbers_cm-1": "1525i 102 116 157 228 294 306 327 341 356 358 378 430 479 504 580 589 617 725 745 751 776 786 816 858 876 927 962 967 1015 1096 1126 1168 1239 1250 1277 1287 1317 1353 1361 3019 3046 3064 3071 3094", "structure_Å": "O1 0.00 0.00 1.99; C2 -0.16 -1.29 1.95; H3 -1.55 -1.42 1.89; C4 0.98 -2.18 2.13; H5 0.82 -3.17 2.55; C6 2.36 -1.69 2.07; C7 3.51 -2.58 2.11; H8 3.47 -3.61 2.46; C9 4.74 -1.80 2.07; H10 5.66 -2.11 2.56; C11 4.36 -0.38 2.02; H12 4.93 0.37 2.59; C13 2.88 -0.30 2.00; H14 2.36 0.50 2.54; O15 -2.71 -1.18 1.53; Rh(s) -0.18 0.34 0.02; Rh(s) -0.18 -2.44 0.13; Rh(s) 2.49 -2.52 0.07; Rh(s) 5.16 -2.47 0.04; Rh(s) 5.13 0.22 0.05; Rh(s) 2.51 0.25 -0.01; Rh(s) -2.91 -2.53 0.09; Rh(s) -2.91 0.26 0.13"}}, "run_times": ["a search for a fragment's poses with the learned potential PET-MAD (94 atoms): 1,218 s on 16 vCPUs (Intel Xeon).", "a search for a step's saddles with the learned potential PET-MAD (95 atoms): 2,165 s on 16 vCPUs (Intel Xeon).", "rev-vdW-DF2 search for a saddle and its ends in our DFT code, with the learned potential PET-MAD choosing the steps (95 atoms): 730 s on 16 vCPUs (AMD EPYC).", "rev-vdW-DF2 relaxation of a slab in our DFT code (80 atoms): 67 s on 16 vCPUs (Intel Xeon).", "rev-vdW-DF2 single point on a slab in our DFT code, with a search for lower electronic states, 3 runs (80 to 95 atoms): 26 to 531 s each on 16 vCPUs (AMD EPYC).", "r²SCAN+rVV10 single point on a slab in our DFT code, with a search for lower electronic states, 2 runs (80 to 95 atoms): 267 to 309 s each on 16 vCPUs (Intel Xeon).", "optB88-vdW single point on a slab in our DFT code, with a search for lower electronic states, 2 runs (80 to 95 atoms): 98 to 168 s each on 16 vCPUs (Intel Xeon).", "RPBE single point on a slab in our DFT code, with a search for lower electronic states, 2 runs (80 to 95 atoms): 41 to 54 s each on 16 vCPUs (AMD EPYC, Intel Xeon).", "searches for saddles and their ends with a learned potential, and not DFT (95 atoms): 18 s on one shared H100.", "rev-vdW-DF2 force constants of an adsorbate by finite differences in our DFT code, 3 runs (95 atoms): 517 to 834 s each on 16 vCPUs (AMD EPYC)."]}